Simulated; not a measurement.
{"formula": "Ba3U2NpO9", "space_group": "P-3m1", "property": "Mössbauer parameters", "of": {"nucleus": "237Np"}, "method": {"name": "r²SCAN", "program": "dft", "known_error": "In our tests its isomer shifts missed 6 measured ones by 6 mm/s on average, of a range of 92."}, "notes": ["The parameters are for atoms at rest. They are calculated with harder PAW data than usual. Velocities are for the γ ray of 59.54 keV. They are calculated without the U, on the structure and in the magnetic order that r²SCAN+U gave. The coupling is eQVzz, for the ground level's tabulated quadrupole moment Q of +3886 mb (Stone, IAEA, INDC(NDS)-0833, 2021).", "The isomer shift is against NpAl₂, from the density at the nucleus by a straight line that is fitted to the measured shifts of 6 sites. So few sites, of which only one is in a metal, make the known error itself unsure. The one of Np(VI) was missed by 16 mm/s when it was left out of the fit. We haven't compared this nucleus's calculated couplings with measured ones.", "Spin–orbit coupling is left out, which can move the gradients at and beside U and Np. In our tests it moved some heavy elements' by next to nothing, and Bi's in Bi₂Se₃ by over half.", "The gradients are those of the magnetic state, whose order, uneven filling of the orbitals or slight distortion can give a site a gradient or an asymmetry that the structure's symmetry forbids.", "The remaining notes are on the crystal's structure and ground state.", "The ground state's moments on uranium and neptunium are the spins alone, without the orbital moments that spin–orbit coupling brings. The real moments on uranium and neptunium, and their order, may be quite different, or they may vanish.", "The ground state's two gaps alone don't show whether spin–orbit coupling has inverted the bands.", "In our tests on UO₂, CeO₂ and CeF₃, the gap in r²SCAN+U was about 1 to 3 eV too narrow (against the measured gaps in Chen and Kaltsoyannis, J. Phys. Chem. C 126, 11426, 2022; Lukens et al., Chemical Science, 2023; and Itoh et al., Journal of Luminescence, 2009).", "With spin–orbit coupling a gap in r²SCAN+U is usually too narrow, unless the bands are inverted, so it needn't be nearer the real one than the gap without.", "r²SCAN+U can choose the wrong magnetic order, or give one to a crystal that really has none."], "caution": "Some of these results are doubtful; see the notes after them.", "structure": {"cell": {"a": 6.291, "c": 7.761}, "sites": [["Ba", "1a", 0, 0, 0], ["Ba", "2d", "1/3", "2/3", 0.3359], ["U", "2d", "1/3", "2/3", 0.8325], ["Np", "1b", 0, 0, 0.5], ["O", "3e", 0.5, 0, 0], ["O", "6i", 0.167, 0.833, 0.6646]], "relaxed_in": "r²SCAN+U (U = 1 eV on uranium and 1 eV on Np)", "starting_structure": "a calculated one from the Alexandria database"}, "values": {"sites": {"Np": {"isomer_shift_mm_per_s": -11, "quadrupole_coupling_mm_per_s": null}}}, "ground_state": {"method": "r²SCAN+U", "program": "dft", "energy_above_hull_meV_per_atom": 49, "magnetic_order": "ferromagnetic"}, "notes_on_the_results": {"notes": ["At Np the calculation gives a quadrupole coupling eQVzz of +4.59 mm/s, from Vzz = +2.35 along c and η = 0, with Vzz in 10²¹ V/m².", "No quadrupole coupling is given as a value, since the f shell may be partly filled, and this calculation can't be relied on for which of its orbitals are filled.", "No hyperfine field is given, since at Np it usually comes mostly from the 5f electrons' orbital moment, which needs spin–orbit coupling.", "By the DFT code in r²SCAN the crystal is a metal, with moments of up to 2.60 μB, so these values are of another state than the DFT code's in r²SCAN+U.", "The remaining notes are on the crystal's structure and ground state.", "The gap depends on the magnetic order: on the k-points of the final runs in r²SCAN+U, an order with opposed spins at +1.2 meV per U or Np atom has a gap about 0.3 eV wider than the given order's.", "The electrons with a U may settle in several states, and this is the lowest that a search found in this cell."]}, "run_times": {"this_property": ["r²SCAN single point (15 atoms, 36 k-points, spin-polarised): 53 s on 4 vCPUs (Intel Xeon).", "r²SCAN single point (15 atoms, 448 k-points, spin-polarised): 59 s on 16 vCPUs (Intel Xeon).", "r²SCAN single point with electric field gradients, 2 runs (15 atoms, spin-polarised, 800 eV cutoff): 2.1 min (448 k-points) and 5.1 min (800 k-points) on 16 vCPUs (Intel Xeon).", "Together these used 2.2 vCPU-hours."]}}